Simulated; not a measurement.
{"formula": "C7H10CoN2O11", "space_group": "P-1", "property": "refractive index and optical absorption", "method": {"name": "r²SCAN+U+rVV10 by independent particles, moved to HSE06's gap, without excitons, local fields, phonons or spin–orbit coupling", "program": "dft", "known_error": "We have no test on magnets, and in our tests on 54 other crystals with direct gaps over 1.2 eV, it missed the refractive index measured below the gap by 3% on average."}, "notes": ["In a magnet one shift for all transitions is crude, and those within an ion's own shell, which colour many such crystals, are missing. Local fields would lower the index and the absorption most for light polarised perpendicular to its chains.", "The onsets share the error of HSE06's gap. In our tests on 44 magnetic insulators of 3d metals, HSE06 missed the measured gap, mostly an edge of absorption, by 0.7 eV on average, and was usually too wide.", "Coordinates of k are in the reciprocal axes of the conventional cell.", "The remaining notes are on the crystal's structure and ground state.", "In our tests on oxides, the gap in r²SCAN with a U missed measured ones by 0.5 eV on average, and was about as often too wide as too narrow.", "r²SCAN+U+rVV10 can choose the wrong magnetic order, or give one to a crystal that really has none."], "caution": "The crystal's structure or ground state is in some doubt; see the notes after the results.", "values": {"refractive_index_at_long_wavelengths": 1.87, "electronic_permittivity": 3.49, "refractive_index_at_589_nm": 2.04, "refractive_index_at_589_nm_by_polarisation": {"at 19° from a": 1.57, "at 36° from b": 2.0, "at 34° from c": 2.45}, "birefringence_at_long_wavelengths": 0.584, "birefringence_at_589_nm": 0.883, "abbe_number": null, "onset_of_direct_absorption_at_1_per_μm_eV": 2.48, "onset_above_band_gap_eV": 0.01, "onset_of_direct_absorption_at_10_per_μm_eV": 2.54, "direct_absorption_at_589_nm_per_μm": 0, "efficiency_of_an_ideal_solar_cell_0.5_μm_thick_by_direct_absorption_percent": 12.8}, "structure": {"cell": {"a": 6.603, "b": 7.619, "c": 11.274, "alpha": 93.2, "beta": 96.71, "gamma": 93.8}, "sites": [["N", "2i", 0.1322, 0.6916, 0.3446], ["N", "2i", 0.3348, 0.231, 0.5891], ["H", "2i", 0.1121, 0.4153, 0.9524], ["H", "2i", 0.1204, 0.6077, 0.6537], ["H", "2i", 0.1488, 0.5672, 0.8629], ["H", "2i", 0.212, 0.8915, 0.5445], ["H", "2i", 0.2252, 0.8817, 0.8289], ["H", "2i", 0.3307, 0.6423, 0.7346], ["H", "2i", 0.3423, 0.0494, 0.9026], ["H", "2i", 0.3711, 0.3723, 0.3832], ["H", "2i", 0.3602, 0.7768, 0.0991], ["H", "2i", 0.4464, 0.2652, 0.8168], ["Co", "1a", 0, 0, 0], ["Co", "1e", 0.5, 0.5, 0], ["C", "2i", 0.1901, 0.8785, 0.3527], ["C", "2i", 0.1994, 0.9688, 0.2444], ["C", "2i", 0.2269, 0.9632, 0.4652], ["C", "2i", 0.2698, 0.1526, 0.26], ["C", "2i", 0.2883, 0.2577, 0.1525], ["C", "2i", 0.2906, 0.1413, 0.4738], ["C", "2i", 0.3172, 0.2345, 0.3724], ["O", "2i", 0.0534, 0.6287, 0.4287], ["O", "2i", 0.1496, 0.8895, 0.142], ["O", "2i", 0.1503, 0.2325, 0.065], ["O", "2i", 0.1644, 0.6025, 0.2559], ["O", "2i", 0.1925, 0.6817, 0.7202], ["O", "2i", 0.1958, 0.5206, 0.9395], ["O", "2i", 0.2506, 0.9446, 0.9073], ["O", "2i", 0.2976, 0.1506, 0.6781], ["O", "2i", 0.4083, 0.3843, 0.5974], ["O", "2i", 0.4393, 0.3688, 0.1557], ["O", "2i", 0.5016, 0.7435, 0.0992]], "relaxed_in": "r²SCAN+U+rVV10 (U = 2.3 eV on Co)", "starting_structure": "a measured one from the Crystallography Open Database"}, "ground_state": {"method": "r²SCAN+U+rVV10", "program": "dft", "energy_above_hull_meV_per_atom": 335, "magnetic_order": "ferromagnetic", "kind_of_order_is_decided_in_this_method": false}, "notes_on_the_results": {"notes": ["Every transition is moved up by 0.74 eV, which makes the least direct gap 2.48 eV, as in HSE06. That is also its band gap.", "The transition across r²SCAN+U+rVV10's least direct gap, at a point near k = (0.38, −0.38, 0.22), is forbidden or nearly so: its Kane energy 2|p|²/m is under 0.01 eV. The first transition at that point whose mean Kane energy is 1 eV or more lies 0.87 eV higher. But absorption is strong just above that gap, so the transition across the least direct gap doesn't describe the edge.", "Some polarisation reaches 1 per μm at 2.48 eV, and at 3.25 eV all of them do, a spread of 0.77 eV. The first polarisation lies at 42° from c and the last at 13° from a, 86° apart.", "Up to 9 eV, the mean ε₂, smoothed by 0.1 eV, has 5 peaks, of which the lowest in energy and the most prominent are 1.3 at 2.6 eV, 4.3 at 3.4 eV, 2.9 at 5.4 eV and 1.2 at 6.5 eV.", "The mean index rises by 0.3112 from 656 to 486 nm, for an Abbe number of 3.3, which doesn't count, since the crystal absorbs at or near those wavelengths.", "Sunlight (AM1.5G) offers 6.5 mA/cm² above the band gap of 2.48 eV, of which a film 500 nm thick on a mirror, with no reflection at its front, absorbs 6.4. With only the radiative loss of a perfect absorber with that gap, a film's efficiency would be 12.8%.", "The remaining notes are on the crystal's structure and ground state.", "Its volume ends 5% smaller than in the measured structure from which it began. The calculation leaves out thermal and zero-point expansion.", "The magnetic order is undecided, since the lowest states are too close to rank with confidence."]}, "run_times": {"this_property": ["HSE06 single point with band energies (62 atoms, 18 k-points, bands at 8 k-points, spin-polarised): 2.2 min on 32 vCPUs (Intel Xeon).", "r²SCAN+U+rVV10 single point with independent-particle optics (62 atoms, 96 k-points, 286 bands, k·p interpolation between the k-points, spin-polarised): 6.7 min on 16 vCPUs (Intel Xeon).", "r²SCAN+U+rVV10 single point with independent-particle optics (62 atoms, 96 k-points, 1 k-point for the optics, 89 empty bands, spin-polarised): 9.6 min on 16 vCPUs (Intel Xeon).", "Together these used 5.5 vCPU-hours."]}}